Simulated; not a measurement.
{"formula": "Ba5Si8O21", "space_group": "C2/c", "property": "dielectric response", "method": {"name": "r²SCAN perturbation theory, at 0 K", "program": "dft", "known_error": "In our tests against measurements, in r²SCAN, electronic permittivities of main-group and closed-shell compounds were typically 4% too high (65 crystals)."}, "notes": ["The indices and the reflectance, at normal incidence, hold well below the gap and above the vibrations, and the polarisability is by Clausius and Mossotti's relation. A single permittivity is a mean over directions, and the single index and the reflectance follow from the mean electronic permittivity. The principal indices are listed lowest first, and the birefringence is their spread.", "Tensors have x along a and y in the plane of a and b, and a Born tensor is that of the atom at its site's listed position, with a row for each direction of the field. An element's sites are numbered in the structure's order.", "The listed frequencies are harmonic, at Γ and transverse, with each degenerate set given once, and a negative one is imaginary. Stability away from Γ wasn't calculated.", "The remaining notes are on the crystal's structure and ground state.", "The gap in r²SCAN is typically 20 to 30% too narrow, by our tests."], "structure": {"cell": {"a": 32.902, "b": 4.706, "c": 13.919, "beta": 98.02}, "sites": [["Ba", "4a", 0, 0, 0], ["Ba", "8f", 0.1119, 0.4835, 0.4445], ["Ba", "8f", 0.2181, 0.02, 0.8836], ["Si", "8f", 0.0494, 0.0774, 0.777], ["Si", "8f", 0.0714, 0.4271, 0.1608], ["Si", "8f", 0.1651, 0.4393, 0.209], ["Si", "8f", 0.193, 0.0592, 0.6012], ["O", "4e", 0, 0.9452, 0.25], ["O", "8f", 0.0435, 0.5032, 0.0624], ["O", "8f", 0.0627, 0.4083, 0.7598], ["O", "8f", 0.0649, 0.0086, 0.3859], ["O", "8f", 0.0676, 0.0921, 0.1896], ["O", "8f", 0.1194, 0.4802, 0.1466], ["O", "8f", 0.1599, -0.0234, 0.0062], ["O", "8f", 0.1677, 0.5139, 0.3204], ["O", "8f", 0.18, 0.1109, 0.1971], ["O", "8f", 0.1957, 0.3882, 0.6458], ["O", "8f", 0.2388, -0.0089, 0.581]], "relaxed_in": "r²SCAN", "starting_structure": "a measured one from the Crystallography Open Database"}, "values": {"static_permittivity": null, "electronic_permittivity": 2.66, "ionic_permittivity": null, "refractive_index": 1.63, "principal_refractive_indices": [1.622, 1.625, 1.645], "birefringence": 0.023, "reflectance_below_the_gap": 0.057, "electronic_polarisability_Å3_per_formula_unit": 45.4, "static_permittivity_tensor": null, "electronic_permittivity_tensor": [[2.63, 0, 0], [0, 2.64, 0], [0, 0, 2.71]], "born_charges_e": [{"site": "Ba1", "mean": 2.63, "tensor": [[2.69, 0, 0.01], [0.02, 2.74, 0.03], [-0.01, 0, 2.47]]}, {"site": "Ba2", "mean": 2.63, "tensor": [[2.59, -0.05, -0.01], [-0.06, 2.56, -0.07], [-0.03, -0.05, 2.73]]}, {"site": "Ba3", "mean": 2.58, "tensor": [[2.45, 0.05, 0.08], [0.03, 2.66, 0.04], [0.13, 0.01, 2.64]]}, {"site": "Si1", "mean": 3.18, "tensor": [[3.24, 0.25, 0.09], [-0.01, 3.11, 0.15], [0, -0.16, 3.2]]}, {"site": "Si2", "mean": 3.13, "tensor": [[3.17, 0.27, -0.11], [-0.02, 3.05, 0.12], [0.04, -0.19, 3.15]]}, {"site": "Si3", "mean": 3.14, "tensor": [[3.05, -0.22, 0.08], [0.05, 3.1, -0.07], [-0.11, 0.12, 3.26]]}, {"site": "Si4", "mean": 2.94, "tensor": [[2.82, -0.14, -0.24], [0.03, 2.88, -0.05], [-0.12, 0.19, 3.11]]}, {"site": "O1", "mean": -1.85, "tensor": [[-3.19, 0, -0.52], [0, -1.01, 0], [-0.34, 0, -1.36]]}, {"site": "O2", "mean": -1.77, "tensor": [[-1.69, 0.04, -0.25], [0.06, -1.72, 0.08], [-0.25, 0.14, -1.9]]}, {"site": "O3", "mean": -1.78, "tensor": [[-1.24, -0.48, 0.18], [-0.41, -2.19, 0.58], [0.1, 0.47, -1.91]]}, {"site": "O4", "mean": -1.78, "tensor": [[-1.65, -0.08, -0.1], [-0.08, -1.66, -0.13], [-0.04, -0.21, -2.03]]}, {"site": "O5", "mean": -1.76, "tensor": [[-1.31, -0.46, 0.29], [-0.37, -2.27, 0.66], [0.21, 0.54, -1.72]]}, {"site": "O6", "mean": -1.82, "tensor": [[-2.79, -0.06, -0.37], [-0.04, -1.01, 0.06], [-0.24, 0.08, -1.67]]}, {"site": "O7", "mean": -1.79, "tensor": [[-1.82, -0.12, -0.18], [-0.1, -1.58, 0], [-0.31, 0.01, -1.97]]}, {"site": "O8", "mean": -1.79, "tensor": [[-1.62, -0.06, 0.15], [-0.08, -1.56, -0.12], [0.2, -0.19, -2.2]]}, {"site": "O9", "mean": -1.83, "tensor": [[-1.24, 0.5, 0.26], [0.5, -2.2, -0.54], [0.23, -0.41, -2.03]]}, {"site": "O10", "mean": -1.81, "tensor": [[-1.62, 0.33, 0.39], [0.37, -2.25, -0.64], [0.36, -0.54, -1.56]]}, {"site": "O11", "mean": -1.84, "tensor": [[-2.09, 0.25, -0.01], [0.22, -1.77, 0.03], [0.03, -0.03, -1.65]]}], "infrared_active_frequencies_cm-1": [-58, 38, 49, 57, 58, 62, 64, 66, 67, 74, 80, 81, 91, 93, 95, 95, 100, 103, 105, 111, 111, 115, 120, 125, 128, 146, 156, 157, 168, 181, 191, 194, 202, 203, 212, 217, 229, 242, 251, 251, 264, 273, 280, 294, 299, 309, 311, 319, 324, 351, 361, 373, 373, 377, 394, 402, 418, 439, 451, 452, 465, 469, 472, 480, 496, 503, 513, 515, 529, 533, 536, 576, 617, 625, 701, 732, 737, 748, 753, 767, 777, 929, 932, 940, 942, 974, 977, 979, 997, 1005, 1007, 1017, 1019, 1037, 1047, 1053, 1066, 1068, 1076, 1082, 1115, 1177], "permittivity_that_each_adds": null, "other_optical_frequencies_cm-1": [-39, 48, 50, 53, 66, 67, 73, 79, 80, 84, 88, 91, 94, 98, 100, 106, 109, 115, 123, 124, 132, 134, 141, 147, 158, 163, 178, 190, 195, 204, 207, 213, 218, 234, 238, 249, 262, 265, 277, 288, 298, 306, 307, 319, 320, 334, 352, 358, 377, 378, 383, 385, 402, 426, 431, 452, 454, 464, 469, 473, 476, 499, 504, 514, 522, 530, 537, 539, 572, 611, 628, 703, 730, 738, 750, 755, 770, 776, 926, 940, 941, 945, 976, 978, 987, 1005, 1009, 1009, 1011, 1029, 1041, 1055, 1056, 1067, 1078, 1094, 1099, 1128, 1188], "highest_polar_longitudinal_frequency_cm-1": 1201}, "ground_state": {"method": "r²SCAN", "program": "dft", "energy_above_hull_meV_per_atom": 4, "magnetic_order": "none"}, "notes_on_the_results": {"notes": ["The static permittivity is too unsure to count as a result. A vibration at Γ is imaginary, at 58i cm⁻¹, so in r²SCAN the crystal would distort, unless zero-point motion or heat holds it. The ions' response holds only at a minimum. Moving the atoms along the vibration at 58i cm⁻¹ would lower the space group to Cc. From the electrons and the real vibrations alone, the static permittivity would be 10.1 along b, and from 6.96 to 8.90 in the plane of a and c, with a mean of 8.65.", "The lowest optical vibration's kinetic energy is 75% O and 19% Ba, and the highest one's 70% O and 30% Si.", "By site, the lowest vibration's kinetic energy is 34% O1, 18% O5, 14% O4 and 14% Ba1.", "The structure's symmetry forbids piezoelectricity."]}, "run_times": {"this_property": ["r²SCAN DFPT Γ-point phonons, permittivity and Born charges with their ground state (68 atoms, 10 k-points, further k-points of its own for the field's response): 7.9 min on 16 vCPUs (AMD EPYC)."]}}